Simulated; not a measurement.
{"formula": "Ni2NbSb", "space_group": "P6_3/mmc", "property": "relaxed structure and formation energy", "method": {"name": "r²SCAN", "program": "dft", "known_error": "On compounds other than oxides and halides in our tests, it missed measured formation enthalpies by 0.06 eV per atom and volumes by 1.6% on average. Its competing phases and elements may have used any of our builds. Put on one zero, their energies agreed within 0.13 meV per atom in nine of ten, but about one magnetic run in fifty ended in another state."}, "notes": ["A learned potential took the relaxation's first steps, and DFT finished it. No distortion of lower symmetry was looked for, except any that an order of spins or orbitals brings, so the crystal may be unstable against one.", "The values with spin–orbit coupling rest on a further run, with no atom moved. All the others leave it out.", "The hull is built from a list of measured and predicted phases of these elements, in the same method. Most of those were relaxed by a learned potential and then loosely by DFT, which in a few left the potential's cell as it was.", "In our tests the cohesive energies of 22 transition metals missed by 0.4 eV per atom on average, and a compound carries its elements' errors in proportion.", "The states at the Fermi level are averaged over about 0.1 eV.", "Our list of phases has no other structure of this formula, so none was compared."], "structure": {"cell": {"a": 4.142, "c": 8.021}, "sites": [["Ni", "4f", "1/3", "2/3", 0.5997], ["Nb", "2c", "1/3", "2/3", 0.25], ["Sb", "2a", 0, 0, 0]], "relaxed_in": "r²SCAN", "before_relaxation": {"source": "a calculated one from the Alexandria database", "space_group": "P6_3/mmc", "cell": {"a": 4.187, "c": 8.058}, "sites": [["Ni", "4f", "1/3", "2/3", 0.5991], ["Nb", "2c", "1/3", "2/3", 0.25], ["Sb", "2a", 0, 0, 0]]}}, "values": {"formation_energy_eV_per_atom": -0.252, "energy_above_hull_meV_per_atom": 86, "cohesive_energy_eV_per_atom": 4.82, "band_gap_eV": 0.0, "states_at_fermi_level_per_eV_per_atom": 0.24, "unenhanced_sommerfeld_coefficient_mJ_per_K2_per_mol_of_atoms": 0.56, "density_g_per_cm3": 9.25, "volume_Å3_per_atom": 14.9, "magnetic_order": "none", "formation_energy_with_spin_orbit_eV_per_atom": -0.249, "band_gap_with_spin_orbit_eV": 0.0, "states_at_fermi_level_with_spin_orbit_per_eV_per_atom": 0.24, "dimensions_of_bonding": 3, "is_polar": false, "nearest_neighbours_Å": {"Ni–Ni": 2.41, "Ni–Sb": 2.52, "Ni–Nb": 2.68}, "neighbours": {"Ni": "4 Ni (1 at 2.41 and 3 at 2.88 Å), 3 Sb at 2.52 Å and 4 Nb (3 at 2.68 and 1 at 2.81 Å)", "Nb": "8 Ni (6 at 2.68 and 2 at 2.81 Å) and 6 Sb at 3.12 Å", "Sb": "6 Ni at 2.52 Å and 6 Nb at 3.12 Å"}, "lowest_mixture_of_other_formulas": [{"formula": "Nb3Ni5Sb5", "space_group": "C2", "share_of_atoms": 0.634, "formation_energy_eV_per_atom": -0.367, "structure_is_from": "OQMD"}, {"formula": "NbNi3", "space_group": "Pmmn", "share_of_atoms": 0.342, "formation_energy_eV_per_atom": -0.281, "structure_is_from": "the Materials Project"}, {"formula": "Nb3Sb", "space_group": "Pm-3n", "share_of_atoms": 0.024, "formation_energy_eV_per_atom": -0.364, "structure_is_from": "the Materials Project"}], "energy_above_that_mixture_meV_per_atom": 86}, "notes_on_the_results": {"notes": ["The formation energy is relative to ferromagnetic fcc Ni, bcc Nb and rhombohedral Sb.", "No lower state came from starting with parallel spins.", "It has no gap, as the valence and conduction bands overlap, by at least 0.52 eV.", "With spin–orbit coupling it has no gap, as the valence and conduction bands overlap by at least 0.47 eV. Without it there is none, as they overlap by at least 0.52 eV. The two overlaps come from different k-points, so a change in them needn't all be the coupling's."]}, "run_times": {"relaxation_and_ground_state": ["The learned potential PET-OMat, first guess at the structure, which DFT may not use (8 atoms): 7 s on 4 vCPUs (AMD EPYC).", "r²SCAN single point, 5 runs (8 atoms): from 6 s (405 k-points, spin-polarised, light settings) to 11 s (864 k-points) on 4 vCPUs, summing to 42 s.", "r²SCAN relaxation (8 atoms, 405 k-points, 6 steps): 31 s on 4 vCPUs (Intel Xeon).", "r²SCAN single point with band energies, 3 runs (8 atoms, 500 k-points): from 4 s (bands at 10 k-points) to 20 s (bands at 158 k-points) on 4 vCPUs (AMD EPYC), summing to 33 s.", "r²SCAN single point with band energies (8 atoms, 500 k-points, bands at 480 k-points): 14 s on 16 vCPUs (Intel Xeon).", "r²SCAN single point with density of states (8 atoms, 196 k-points, 1,568-point k-mesh for the density of states): 12 s on 4 vCPUs (AMD EPYC).", "r²SCAN+SOC single point with density of states (8 atoms, 196 k-points, 1,568-point k-mesh for the density of states): 18 s on 16 vCPUs (Intel Xeon).", "r²SCAN+SOC single point with band energies (8 atoms, 196 k-points, bands at 9 k-points): 8 s on 4 vCPUs (AMD EPYC).", "Together these used 17 vCPU-minutes."]}}